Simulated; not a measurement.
{"formula": "La4NiTe", "space_group": "P2_1/m", "property": "plasma frequency and Fermi velocity", "method": {"name": "r²SCAN", "program": "The DFT code and BoltzTraP2 26.3.1", "known_error": "In our tests on 28 metals, its plasma frequencies missed the measured ones by 13% in the median and were mostly too high, most of all in the magnets Fe and FeSn, at 1.7 and 2.6 times the measured."}, "notes": ["BoltzTraP2 interpolated the bands from 1157 irreducible k-points. The sums over the Fermi surface are at 300 K, without spin–orbit coupling. The plasma frequency is Drude's, unscreened. All electrons are taken to have one mean free path λ, which isn't calculated. Correlations that make electrons heavier are left out.", "These are the figures of the magnetic order that is given, and can change much with that order."], "caution": "The crystal's structure or ground state is in some doubt; see the notes after the results.", "values": {"plasma_frequency_eV": 1.55, "rms_fermi_velocity_1e5_m_per_s": 1.96, "resistivity_times_mean_free_path_1e-16_ohm_m2": 43.1, "lowest_plasma_frequency_eV": 1.12, "highest_plasma_frequency_eV": 1.95, "resistivity_times_mean_free_path_along_best_axis_1e-16_ohm_m2": 28.9, "resistivity_times_mean_free_path_along_worst_axis_1e-16_ohm_m2": 71.2}, "structure": {"cell": {"a": 6.447, "b": 6.987, "c": 8.895, "beta": 109.29}, "sites": [["La", "2e", 0.0502, 0.25, 0.4259], ["La", "2e", 0.1068, 0.25, 0.8826], ["La", "4f", 0.4743, 0, 0.2919], ["Ni", "2e", 0.7291, 0.25, 0.5601], ["Te", "2e", 0.711, 0.25, 0.0515]], "relaxed_in": "r²SCAN", "starting_structure": "a calculated one from the Alexandria database"}, "ground_state": {"method": "r²SCAN", "program": "dft", "energy_above_hull_meV_per_atom": 78, "magnetic_order": "antiferromagnetic"}, "notes_on_the_results": {"notes": ["The plasma frequency is 1.95 eV along b, 1.48 at 15° from the normal to the bc plane and 1.12 at 15° from c, with a root mean square of 1.55. On their own k-mesh, these sums have 0.76 states per eV and atom at the Fermi level.", "The resistivity times λ is 28.9 × 10⁻¹⁶ Ω m² along b, 47.6 at 17° from the normal to the bc plane and 71.2 at 17° from c, with a harmonic mean of 43.1.", "The remaining notes are on the crystal's structure and ground state.", "DFT often gives a metal weak moments that the real one lacks, so this one's may not be real.", "Spin–orbit coupling takes the ground state's largest spin moment from 0.18 to 0.12 μB."]}, "run_times": {"this_property": ["r²SCAN single point with band energies, 8 runs (12 atoms, 240 k-points, spin-polarised): from 2.6 min (bands at 165 k-points) to 4.7 min (bands at 63 k-points) on 16 vCPUs, summing to 26 min.", "BoltzTraP2, band interpolation and Boltzmann transport, 4 runs (12 atoms): from 5 s (16 bands, 63 irreducible k-points) to 10 s (18 bands, 1,157 irreducible k-points) on 4 vCPUs (Intel Xeon), summing to 25 s.", "Together these used 6.9 vCPU-hours."]}}